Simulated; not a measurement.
{"formula": "CaTiF6", "space_group": "Fm-3m", "property": "elastic stiffness", "method": {"name": "r²SCAN, from the stresses under strains of about 1% with the atoms relaxed, at 0 K", "program": "dft", "known_error": "In our tests of r²SCAN on semiconductors and insulators without moments, the bulk modulus was typically 6% from the measured one (167 crystals), and the shear modulus 4%, mostly too high (57)."}, "notes": ["The constants are the independent ones, in Voigt's notation.", "The first three moduli are a polycrystal's, as Hill's means of Reuss's and Voigt's bounds, and they give the sound speeds and the Debye temperature. The hydrostatic bulk modulus is a single crystal's, in the limit of zero pressure. The minimum conductivity is Cahill's estimate of what vibrations alone would carry in the same solid fully disordered, at high temperature, and isn't the crystal's.", "An elastically stable crystal can still have unstable vibrations.", "The remaining notes are on the crystal's structure and ground state.", "A measured crystal that otherwise matches it is reported with a distortion to a lower symmetry, which the calculated one lacks.", "The gap of a halide in r²SCAN is typically 25 to 35% too narrow, by our tests."], "caution": "Some of these results are doubtful; see the notes after them.", "values": {"bulk_modulus_GPa": 63.9, "shear_modulus_GPa": 25.8, "young_modulus_GPa": 68.2, "poisson_ratio": 0.32, "elastically_stable": true, "elastic_constants_GPa": {"C11": 168, "C12": 11.7, "C44": 9.5}, "density_g_per_cm3": 2.4, "hydrostatic_bulk_modulus_GPa": 63.9, "bulk_modulus_bounds_GPa": [63.9, 63.9], "shear_modulus_bounds_GPa": [14.6, 37.0], "universal_anisotropy_index": 7.7, "bulk_over_shear_modulus": 2.48, "young_moduli_along_x_y_z_GPa": [167, 167, 167], "linear_compressibilities_along_x_y_z_per_TPa": [5.22, 5.22, 5.22], "longitudinal_sound_speed_km_per_s": 6.4, "transverse_sound_speed_km_per_s": 3.28, "mean_sound_speed_km_per_s": 3.67, "debye_temperature_K": 421, "minimum_lattice_thermal_conductivity_W_per_m_K": 1.1}, "measured": ["Measured: bulk modulus 29 GPa (powder, 295 K, high-pressure X-ray diffraction)."], "structure": {"cell": {"a": 8.241}, "sites": [["Ca", "4a", 0, 0, 0], ["Ti", "4b", 0.5, 0.5, 0.5], ["F", "24e", 0.2731, 0, 0]], "relaxed_in": "r²SCAN", "starting_structure": "a calculated one from the Alexandria database"}, "ground_state": {"method": "r²SCAN", "program": "dft", "energy_above_hull_meV_per_atom": 0, "magnetic_order": "none"}, "notes_on_the_results": {"notes": ["The crystal is so anisotropic that its polycrystal's shear modulus, and what follows from that, is only a rough guide."]}, "run_times": {"this_property": ["r²SCAN relaxation in a fixed cell for the elastic constants, 2 runs (8 atoms, 5×5×5 k-mesh, 3 steps): 17 to 20 s each on 4 vCPUs (Intel Xeon)."]}}